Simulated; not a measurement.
{"formula": "MgTe", "space_group": "Pm-3n", "property": "refractive index and optical absorption", "method": {"name": "r²SCAN+rVV10 by independent particles, moved to HSE06's gap, without excitons, local fields, phonons or spin–orbit coupling", "program": "dft", "known_error": "In our tests on 54 crystals with direct gaps over 1.2 eV, it missed the refractive index measured below the gap by 3% on average, while Abbe numbers were about a quarter too high, and absorption near the edge was often only half the measured."}, "notes": ["The onsets share the error of HSE06's gap. In our tests on 150 semiconductors to which it gave 1 to 4 eV, HSE06 missed the measured gap by 0.3 eV on average, and was up to about 1 eV too narrow in ionic ones.", "The remaining notes are on the crystal's structure and ground state.", "The gap in r²SCAN+rVV10 is typically 20 to 30% too narrow, by our tests.", "With spin–orbit coupling a gap in r²SCAN+rVV10 is usually too narrow, so it needn't be nearer the real one than the gap without."], "caution": "Some of these results are doubtful; see the notes after them.", "values": {"refractive_index_at_long_wavelengths": 2.07, "electronic_permittivity": 4.29, "refractive_index_at_589_nm": 2.19, "abbe_number": 12, "onset_of_direct_absorption_at_1_per_μm_eV": 3.08, "onset_above_band_gap_eV": 0.06, "onset_of_direct_absorption_at_10_per_μm_eV": 4.25, "direct_absorption_at_589_nm_per_μm": 0, "efficiency_of_an_ideal_solar_cell_0.5_μm_thick_by_direct_absorption_percent": 3.5}, "structure": {"cell": {"a": 7.924}, "sites": [["Mg", "6c", 0.25, 0, 0.5], ["Te", "6d", 0.25, 0.5, 0]], "relaxed_in": "r²SCAN+rVV10", "starting_structure": "a calculated one from the Alexandria database"}, "ground_state": {"method": "r²SCAN+rVV10", "program": "dft", "energy_above_hull_meV_per_atom": 138, "magnetic_order": "none"}, "notes_on_the_results": {"notes": ["Every transition is moved up by 0.34 eV, which makes the least direct gap 3.03 eV, as in HSE06. That is also its band gap.", "The transition across r²SCAN+rVV10's least direct gap, at Γ, is allowed: its Kane energy 2|p|²/m is 4.34 eV, as a mean over polarisations. That is summed over the 3 transitions within about 0.03 eV of the lowest.", "Up to 10 eV, the mean ε₂, smoothed by 0.1 eV, has a peak of 9.6 at 5.9 eV.", "Sunlight (AM1.5G) offers 1.7 mA/cm² above the band gap of 3.03 eV, of which a film 500 nm thick on a mirror, with no reflection at its front, absorbs 1.4. With only the radiative loss of a perfect absorber with that gap, a film's efficiency would be 3.5%.", "Spin–orbit coupling, which is left out, narrows the least direct gap by 0.12 eV, and may move the onsets by as much.", "The remaining notes are on the crystal's structure and ground state.", "The crystal lies 138 meV per atom above another structure of this formula, a measured one (COD 1538744) in space group P6_3mc."]}, "run_times": {"this_property": ["HSE06 single point with band energies (12 atoms, 3×3×3 k-mesh, bands at 2 k-points): 27 s on 16 vCPUs (Intel Xeon).", "r²SCAN+rVV10 single point with independent-particle optics (12 atoms, 32 k-points, 161 bands, k·p interpolation between the k-points): 81 s on 4 vCPUs (Intel Xeon).", "r²SCAN+rVV10 single point with independent-particle optics (12 atoms, 32 k-points, 1 k-point for the optics, 32 empty bands): 32 s on 4 vCPUs (Intel Xeon).", "Together these used 15 vCPU-minutes."]}}